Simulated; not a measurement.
{"title": "2 P (top layer) → P₂(g) + a dimer vacancy, at the two atoms of one dimer (bare P and bare P) on GaAs(001)-β2(2×4)", "sort": "desorption of a group V dimer", "process": "epitaxy on GaAs from the vapour, or its doping, pretreatment or contamination", "equation": "2 P (top layer) → P₂(g) + a dimer vacancy", "surface": "GaAs(001)-β2(2×4): two As dimers on top and one in a trench. It is clean. The site is the two atoms of one dimer (P and P), which are bare. That dimer is a top one.", "series": [{"series": "desorption of a group V dimer, as the reaction changes (crystal: GaAs; face: (001)-β2(2×4); cover of the other sites: none; site: the two atoms of one dimer)", "what_changes": "the reaction", "here": "2 P (top layer) → P₂(g) + a dimer vacancy, at the two atoms of one dimer (bare P and bare P)"}], "method": {"slab": "The slab has 7 atomic layers, and was built at the bulk's r²SCAN+rVV10 lattice constants. Its lowest two layers are held, as is the underside's ending of H on three dangling bonds in four. The top's reconstruction and cover were chosen, and weren't tested against others. For this record DFT relaxed all but the 56 held atoms of the slab's 124 (Ga₄₄As₅₄P₂H₂₄), in a periodic cell of 15.97 by 15.97 Å at 90° (2.55 nm²) that is 22.5 Å high.", "dft": "Plane-wave PAW DFT in our DFT code, with a cutoff of 510 eV (around which the plane waves fade out), the single k-point (0.25, 0.25), Gaussian smearing of 0.02 eV and a dipole correction. Each gas is one molecule in a box, at the same cutoff. Structures were converged on r²SCAN+rVV10's own forces, to 0.03 eV/Å unless a doubt says otherwise, by our optimiser, in which a learned potential only chooses the next point. Each energy is then a single point with a search for lower electronic states, magnetic ones included. The values in HSE06-D3(BJ), rev-vdW-DF2, RPBE and ωB97M-V are such single points on r²SCAN+rVV10's structures, and not those methods' own minima or saddles. RPBE has no dispersion term, so can put a state that dispersion binds, as it does a large adsorbed molecule, far too high.", "search": "Paths were searched with the potential PET-MAD (PET-MAD-S 1.6, learned from r²SCAN without spin), with D3(BJ) added. From 1 choice of reacting atoms it relaxed 95 poses with the bonds half made, tried to climb from 3 of them to saddles, and drove the bonds from 10 other starts, and found 7 paths, repeats included. 2 of the lowest paths were then tried in DFT. The record gives one that runs downhill from the gas if there is one, and otherwise the lowest, preferring those without side reactions. A lower path, or another reaction altogether, may exist.", "zero_point_terms": "They are harmonic, from the vibrations of 14 atoms at and around the reacting bonds, with all the others held. Each is for r²SCAN+rVV10's own states, and needn't suit a method whose value is between others.", "warnings": "The optimiser's points go through the program's interface for dynamics, which can warn of a trajectory's energy whenever the search jumps to an unrelated structure. A real change of electronic state at a given structure shows against its single point, and is then listed as a doubt."}, "known_errors": ["This sort of step hasn't been checked against measurements. Where 17 of our saddles' energies from the gas were set against experiments, mostly for small molecules on silicon and metals, r²SCAN+rVV10 was off by 0.38 eV on average (70% of their mean size), and too low in 16. On the same structures the error was 0.30 eV (55%) in rev-vdW-DF2, 0.28 eV (51%) in RPBE.", "In 94 random steps of this kind, a second search with two to four times the tries found a path more than 0.1 eV lower, or one with no barrier, in 6, where barriers averaged 1.0 eV. Six slower ones hadn't ended, and neither search can find a mechanism that wasn't among its routes.", "On our structures, mostly of non-metals, VASP's single points repeated 133 of r²SCAN+rVV10's barriers to 0.008 eV on average (1% of their mean size), and 159 reaction energies to 0.012 eV (1%). A finer k-mesh moved such values by under 0.01 eV on average (under 1%), and by 0.17 eV at most.", "Energies are electronic ones, extrapolated to no smearing, with no zero-point, thermal or entropy terms and no spin–orbit coupling. They hold for this slab and coverage, and the slab's size wasn't varied for this case."], "doubts": ["Some of these results are doubtful; see the notes after them."], "reacting_bonds": {"site_and_mechanism": "the two atoms leave together", "bonds_to_break": ["P4–Ga13", "P4–Ga14", "P6–Ga17", "P6–Ga16"]}, "outcome": "No saddle was found. The atoms were dragged into the product's bonding, and fell out of it when they were let go. So as far as it was followed, the step needs only the rise to the products apart. The rest of the way to the gas wasn't calculated.", "values": [{"quantity": "rise with no saddle", "definition": "The energy of the products apart less that of the surface before the step. r²SCAN+rVV10 found no saddle on the way. The other methods didn't test for one.", "eV": {"r²SCAN+rVV10": 3.21, "HSE06-D3(BJ)": 3.52, "rev-vdW-DF2": 2.72, "RPBE": 2.18, "ωB97M-V": 3.0}, "agreement": "The slab's 4 methods with dispersion span 0.80 eV, or 25% of r²SCAN+rVV10's value.", "zero_point_term_to_add_eV": {"r²SCAN+rVV10": -0.06}}, {"quantity": "reaction energy", "definition": "The energy of the products apart less that of the surface before the step. It's negative where the step releases energy. The surface after is the lowest of 2 relaxed forms.", "eV": {"r²SCAN+rVV10": 3.21, "HSE06-D3(BJ)": 3.52, "rev-vdW-DF2": 2.72, "RPBE": 2.18, "ωB97M-V": 3.0}, "agreement": "The slab's 4 methods with dispersion agree on the sign, and span 0.80 eV, or 25% of r²SCAN+rVV10's value. RPBE, without dispersion, has the same sign as r²SCAN+rVV10.", "zero_point_term_to_add_eV": {"r²SCAN+rVV10": -0.06}}], "states": {"about": "All of these are r²SCAN+rVV10's, unless a key names another method. An atom's number is its place in the cell, and a bonded neighbour is any atom within about 1.3 times the sum of the covalent radii, which at a saddle can be a mere contact. Energies count from the surface before the step, with any arriving gas far away. Bader's charges are left out where their basins were doubtful, and on a slab with covalent bonds between like atoms, where their signs can mislead. Löwdin's are on another scale, and are too positive by the electrons that their orbitals miss, as their mean shows. A slab's gap and edges are those of the whole thin slab at its k-points, surface states and underside included, so they aren't the material's own. Those points omit Γ, so they can overstate even the slab's gap, and serve only to compare states. Where a molecule has no bound empty level, its LUMO is a state of its box. The dipole is the whole cell's, and is positive where its positive end is on top.", "in_order": [{"state": "the surface before the step", "is": "a minimum", "energy_eV": 0.0, "lengths_Å": {"P4–Ga13": 2.43, "P4–Ga14": 2.3, "P6–Ga17": 2.29, "P6–Ga16": 2.43}, "bonded_neighbours_Å": {"P4": "P6 2.26, Ga14 2.30, Ga13 2.43", "P6": "P4 2.26, Ga17 2.29, Ga16 2.43", "Ga13": "As30 2.43, As3 2.51, As26 2.54, P4 2.43", "Ga14": "P4 2.30, As31 2.40, As27 2.46", "Ga16": "As30 2.42, As5 2.51, As34 2.54, P6 2.43", "Ga17": "P6 2.29, As31 2.40, As35 2.46"}, "loewdin_charges_e": {"P4": -0.06, "P6": -0.06, "Ga13": 0.08, "Ga14": 0.24, "Ga16": 0.08, "Ga17": 0.24, "mean of all atoms": 0.03}, "gap_eV": {"r²SCAN+rVV10": 1.55, "HSE06-D3(BJ)": 1.99}, "band_edges_from_the_vacuum_eV": {"r²SCAN+rVV10": {"highest_filled": -5.38, "lowest_empty": -3.83}, "HSE06-D3(BJ)": {"highest_filled": -5.6, "lowest_empty": -3.62}}, "dipole_e_Å": -0.9}, {"state": "the path's start", "is": "a minimum", "energy_eV": 0.0, "lengths_Å": {"P4–Ga13": 2.43, "P4–Ga14": 2.3, "P6–Ga17": 2.29, "P6–Ga16": 2.43}}, {"state": "the path's end", "is": "no minimum, but the point to which the atoms were dragged", "energy_eV": 2.96, "lengths_Å": {"P4–Ga13": 4.53, "P4–Ga14": 4.23, "P6–Ga17": 4.08, "P6–Ga16": 4.91}, "other_bonds_since_the_reactants": "Ga13–Ga14 and Ga16–Ga17 formed"}, {"state": "the surface after the step", "is": "a minimum", "bonded_neighbours_Å": {"Ga13": "As30 2.44, As26 2.50, As3 2.50, Ga14 2.56", "Ga14": "As31 2.49, As27 2.51, Ga13 2.56", "Ga16": "As30 2.44, As34 2.50, As5 2.50, Ga17 2.55", "Ga17": "As31 2.49, As35 2.50, Ga16 2.55"}, "loewdin_charges_e": {"Ga13": 0.01, "Ga14": 0.2, "Ga16": 0.01, "Ga17": 0.2, "mean of all atoms": 0.03}, "gap_eV": {"r²SCAN+rVV10": 1.4, "HSE06-D3(BJ)": 1.82}, "band_edges_from_the_vacuum_eV": {"r²SCAN+rVV10": {"highest_filled": -5.17, "lowest_empty": -3.77}, "HSE06-D3(BJ)": {"highest_filled": -5.36, "lowest_empty": -3.54}}, "dipole_e_Å": -0.62, "other_bonds_since_the_reactants": "Ga13–Ga14 and Ga16–Ga17 formed"}, {"state": "the leaving gas", "is": "a molecule of P₂", "bonded_neighbours_Å": {"P4": "P6 1.89", "P6": "P4 1.89"}, "loewdin_charges_e": {"P4": 0.09, "P6": 0.09, "mean of all atoms": 0.09}, "homo_lumo_gap_eV": {"r²SCAN+rVV10": 4.07, "HSE06-D3(BJ)": 4.73}}]}, "structures": {"about": "Positions in Å of the reacting groups and the atoms that hold them, with the vacuum along +z. The slab is periodic in its plane, so two bonded atoms may be printed a cell apart. The minima and saddles are r²SCAN+rVV10's.", "the path's start": "As3 4.14 6.73 15.60; P4 8.01 6.84 15.44; As5 4.15 9.24 15.61; P6 8.01 9.10 15.46; Ga13 6.09 6.22 14.09; Ga14 9.43 6.16 13.77; Ga16 6.09 9.75 14.09; Ga17 9.42 9.81 13.79; As26 6.07 4.00 12.85; As27 10.07 4.00 12.79; As30 6.07 7.99 12.43; As31 10.16 7.99 12.40; As34 6.07 11.97 12.85; As35 10.07 11.96 12.79", "the surface after the step": "As3 4.52 6.73 15.54; As5 4.53 9.24 15.55; Ga13 6.32 6.09 13.92; Ga14 8.87 6.02 13.72; Ga16 6.32 9.88 13.93; Ga17 8.87 9.95 13.73; As26 6.05 3.91 12.73; As27 10.06 4.01 12.81; As30 6.15 7.99 12.39; As31 10.00 7.99 12.70; As34 6.05 12.05 12.73; As35 10.06 11.95 12.80"}, "notes_on_the_results": {"doubts": ["Another proposed path, which might be lower, came to nothing in DFT. What was to leave only moved into another bond."]}, "run_times": ["relaxations with the learned potential PET-MAD and D3(BJ) (124 atoms): 30 s on 8 vCPUs (AMD EPYC).", "search for the step's paths with the learned potential PET-MAD and D3(BJ) (124 atoms): 2,840 s on 16 vCPUs (AMD EPYC).", "r²SCAN+rVV10 relaxation in our DFT code, with the learned potential PET-MAD choosing the steps, 3 runs (122 to 124 atoms): 90 to 233 s each on 16 vCPUs (AMD EPYC).", "r²SCAN+rVV10 single point in our DFT code, with a search for lower electronic states, 6 runs (122 to 124 atoms): 198 to 450 s each on 16 vCPUs (AMD EPYC, Intel Xeon).", "r²SCAN+rVV10 search for saddles and their ends in our DFT code, with the learned potential PET-MAD choosing the steps (124 atoms): 8,651 s on 16 vCPUs (AMD EPYC).", "r²SCAN+rVV10 relaxation of a molecule in our DFT code, with the learned potential PET-MAD choosing the steps (2 atoms): 22 s on 8 vCPUs (AMD EPYC).", "r²SCAN+rVV10 single point of a molecule in our DFT code, with a search for lower electronic states (2 atoms): 20 s on 8 vCPUs (AMD EPYC).", "rev-vdW-DF2 single point of a molecule in our DFT code, with a search for lower electronic states (2 atoms): 13 s on 8 vCPUs (AMD EPYC).", "RPBE single point of a molecule in our DFT code, with a search for lower electronic states (2 atoms): 6 s on 8 vCPUs (AMD EPYC).", "HSE06-D3(BJ) single point of a molecule in our DFT code, with a search for lower electronic states (2 atoms): 12 s on 8 vCPUs (AMD EPYC).", "ωB97M-V single point of a molecule in our DFT code, with a search for lower electronic states (2 atoms): 26 s on 8 vCPUs (AMD EPYC).", "rev-vdW-DF2 single point in our DFT code, with a search for lower electronic states, 2 runs (122 to 124 atoms): 155 to 165 s each on 16 vCPUs (AMD EPYC).", "RPBE single point in our DFT code, with a search for lower electronic states, 2 runs (122 to 124 atoms): 119 to 158 s each on 16 vCPUs (AMD EPYC).", "HSE06-D3(BJ) single point in our DFT code, with a search for lower electronic states, 2 runs (122 to 124 atoms): 35 to 94 s each on one H200.", "ωB97M-V single point in our DFT code, with a search for lower electronic states, 2 runs (122 to 124 atoms): 93 to 95 s each on one H100.", "r²SCAN+rVV10 force constants by finite differences in our DFT code, 2 runs (122 to 124 atoms): 2,043 to 2,557 s each on 16 vCPUs (AMD EPYC, Intel Xeon).", "r²SCAN+rVV10 force constants by finite differences in our DFT code (2 atoms): 24 s on 8 vCPUs (AMD EPYC)."]}